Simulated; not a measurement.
{"formula": "IrSi3P2", "space_group": "P1", "property": "Raman spectrum", "method": {"name": "harmonic modes at Γ, from force constants, Born charges and Raman tensors by perturbation theory in r²SCAN, with Placzek's formula for a powder's areas at 532 nm and 300 K, off resonance", "program": "The DFT code, with our own scripts for the modes, their symmetries and their areas", "known_error": "In our tests on 40 insulators, half of 110 measured Raman lines were met within 1.4%, and nine in ten within 7%; the line of largest area was the one that is measured strongest in 8 of 10 crystals (whose spectra we took from memory), and no efficiency was set against a measured one."}, "notes": ["Strongest means of largest area. Widths aren't calculated, and a narrow line may stand taller.", "Only a few kinds of bond are examined in naming a mode's motion, so it may also stretch others.", "Polar modes are given at their transverse frequencies, with only the Raman area that is scattered within about 15 cm⁻¹ of those. Their longitudinal and oblique waves scatter at other frequencies, and are left out of the lines, the total and the shares.", "Stability away from Γ wasn't calculated.", "The values leave out spin–orbit coupling."], "caution": "Some of these results are doubtful; see the notes after them.", "structure": {"cell": {"a": 5.12, "b": 5.512, "c": 7.581, "alpha": 94.83, "beta": 93.4, "gamma": 109.32}, "sites": [["Ir", "1a", 0, 0, 0], ["Ir", "1a", 0.1248, 0.2476, 0.3958], ["Si", "1a", 0.1921, 0.7263, 0.8242], ["Si", "1a", 0.339, 0.998, 0.2262], ["Si", "1a", 0.4796, 0.2811, 0.6398], ["Si", "1a", 0.6946, 0.6108, 0.0847], ["Si", "1a", 0.7762, 0.2468, 0.1703], ["Si", "1a", 0.8132, 0.8711, 0.4942], ["P", "1a", 0.3161, 0.3879, 0.8979], ["P", "1a", 0.4302, 0.6502, 0.3099], ["P", "1a", 0.6303, 0.965, 0.7504], ["P", "1a", 0.9207, 0.5218, 0.5714]], "relaxed_in": "r²SCAN", "starting_structure": "a calculated one from the Alexandria database"}, "values": {"lines_allowed_by_symmetry": 33, "strongest_line_cm-1": 151, "strongest_line_percent_of_area": 34, "strongest_line_efficiency_1e-9_per_cm_per_sr": 13000, "total_efficiency_1e-9_per_cm_per_sr": 37000, "lines": [{"frequency_cm-1": 120, "symmetry": "A", "area_percent_of_strongest": 15, "kinetic_energy_and_motion": "Ir 87%"}, {"frequency_cm-1": 135, "symmetry": "A", "area_percent_of_strongest": 28, "kinetic_energy_and_motion": "Ir 92%"}, {"frequency_cm-1": 151, "symmetry": "A", "area_percent_of_strongest": 100, "kinetic_energy_and_motion": "Ir 92%"}, {"frequency_cm-1": 172, "symmetry": "A", "area_percent_of_strongest": 3, "kinetic_energy_and_motion": "Si 57%, P 34%"}, {"frequency_cm-1": 178, "symmetry": "A", "area_percent_of_strongest": 1, "kinetic_energy_and_motion": "Si 39%, P 36%, Ir 24%"}, {"frequency_cm-1": 195, "symmetry": "A", "area_percent_of_strongest": 4, "kinetic_energy_and_motion": "Si 34%, Ir 34%, P 32%"}, {"frequency_cm-1": 207, "symmetry": "A", "area_percent_of_strongest": 2, "kinetic_energy_and_motion": "Si 50%, Ir 31%, P 19%"}, {"frequency_cm-1": 229, "symmetry": "A", "area_percent_of_strongest": 2, "kinetic_energy_and_motion": "Si 50%, P 45%"}, {"frequency_cm-1": 232, "symmetry": "A", "area_percent_of_strongest": 2, "kinetic_energy_and_motion": "Si 53%, P 44%"}, {"frequency_cm-1": 245, "symmetry": "A", "area_percent_of_strongest": 5, "kinetic_energy_and_motion": "Si 55%, P 42%"}, {"frequency_cm-1": 247, "symmetry": "A", "area_percent_of_strongest": 7, "kinetic_energy_and_motion": "P 55%, Si 43%"}, {"frequency_cm-1": 256, "symmetry": "A", "area_percent_of_strongest": 3, "kinetic_energy_and_motion": "Si 47%, P 39%"}, {"frequency_cm-1": 275, "symmetry": "A", "area_percent_of_strongest": 5, "kinetic_energy_and_motion": "Si 62%, P 36%"}, {"frequency_cm-1": 281, "symmetry": "A", "area_percent_of_strongest": 1, "kinetic_energy_and_motion": "Si 71%, P 25%"}, {"frequency_cm-1": 293, "symmetry": "A", "area_percent_of_strongest": 2, "kinetic_energy_and_motion": "Si 47%, P 46%"}, {"frequency_cm-1": 307, "symmetry": "A", "area_percent_of_strongest": "<1", "kinetic_energy_and_motion": "Si 82%"}, {"frequency_cm-1": 313, "symmetry": "A", "area_percent_of_strongest": 1, "kinetic_energy_and_motion": "P 57%, Si 40%"}, {"frequency_cm-1": 316, "symmetry": "A", "area_percent_of_strongest": 3, "kinetic_energy_and_motion": "Si 62%, P 34%"}, {"frequency_cm-1": 336, "symmetry": "A", "area_percent_of_strongest": "<1", "kinetic_energy_and_motion": "Si 72%, P 23%"}, {"frequency_cm-1": 388, "symmetry": "A", "area_percent_of_strongest": 1, "kinetic_energy_and_motion": "Si 60%, P 39%; stretches Si–P"}, {"frequency_cm-1": 391, "symmetry": "A", "area_percent_of_strongest": 4, "kinetic_energy_and_motion": "Si 56%, P 42%; stretches Si–P"}, {"frequency_cm-1": 410, "symmetry": "A", "area_percent_of_strongest": 22, "kinetic_energy_and_motion": "P 51%, Si 49%; stretches Si–P"}, {"frequency_cm-1": 441, "symmetry": "A", "area_percent_of_strongest": "<1", "kinetic_energy_and_motion": "Si 52%, P 47%; stretches Si–P"}, {"frequency_cm-1": 450, "symmetry": "A", "area_percent_of_strongest": "<1", "kinetic_energy_and_motion": "P 53%, Si 47%; stretches Si–P"}, {"frequency_cm-1": 464, "symmetry": "A", "area_percent_of_strongest": 3, "kinetic_energy_and_motion": "Si 51%, P 49%; stretches Si–P"}, {"frequency_cm-1": 468, "symmetry": "A", "area_percent_of_strongest": 2, "kinetic_energy_and_motion": "Si 60%, P 39%; stretches Si–P"}, {"frequency_cm-1": 470, "symmetry": "A", "area_percent_of_strongest": 1, "kinetic_energy_and_motion": "Si 59%, P 41%; stretches Si–P"}, {"frequency_cm-1": 478, "symmetry": "A", "area_percent_of_strongest": 10, "kinetic_energy_and_motion": "Si 55%, P 45%; stretches Si–P"}, {"frequency_cm-1": 481, "symmetry": "A", "area_percent_of_strongest": 6, "kinetic_energy_and_motion": "Si 54%, P 46%; stretches Si–P"}, {"frequency_cm-1": 488, "symmetry": "A", "area_percent_of_strongest": 2, "kinetic_energy_and_motion": "Si 54%, P 46%; stretches Si–P"}, {"frequency_cm-1": 512, "symmetry": "A", "area_percent_of_strongest": 2, "kinetic_energy_and_motion": "Si 65%, P 34%; stretches Si–P"}, {"frequency_cm-1": 530, "symmetry": "A", "area_percent_of_strongest": 9, "kinetic_energy_and_motion": "Si 95%; stretches Si–Si"}, {"frequency_cm-1": 552, "symmetry": "A", "area_percent_of_strongest": 40, "kinetic_energy_and_motion": "Si 86%; stretches Si–Si"}], "optical_modes_by_where_symmetry_allows_them": {"Raman and infrared": "33A"}, "mean_electronic_permittivity": 15.28}, "ground_state": {"method": "r²SCAN", "program": "dft", "energy_above_hull_meV_per_atom": 84, "magnetic_order": "none"}, "notes_on_the_results": {"notes": ["In the vibration at 151 cm⁻¹, with the largest move of an atom taken as 0.1 Å, the first-order changes of length include −0.03 to +0.03 Å for Si–P (2.25 to 2.32 Å long, and changing most at 2.28), −0.05 to +0.05 Å for Ir–Si (2.36 to 2.47 Å long, and changing most at 2.40) and −0.05 to +0.04 Å for Ir–P (2.42 to 2.54 Å long, and changing most at 2.45).", "For the three strongest lines, the sites with at least 15% of the kinetic energy are: Ir1 (50%) and Ir2 (42%) in the A line at 151 cm⁻¹; Si5 (33%), Si4 (28%) and Si2 (18%) in the A line at 552 cm⁻¹; Ir1 (50%) and Ir2 (42%) in the A line at 135 cm⁻¹. An element's sites are numbered in the structure's order.", "With a least direct gap of only 1.04 eV in r²SCAN, the Raman strengths are rough, and in our test a gap of 1.2 eV gave ZnO the wrong strongest line. They grow fast as a gap narrows, so any error in the gap shows in them, and a laser of 2.33 eV that is near the real gap, or above it, gives other strengths, by resonance.", "The remaining notes are on the crystal's structure and ground state.", "At its size, the gap in r²SCAN is typically 20 to 40% too narrow, by our tests, and can be under half the real one."]}, "run_times": {"this_property": ["r²SCAN DFPT Γ-point phonons, permittivity and Born charges with their ground state (12 atoms, 120 k-points, further k-points of its own for the field's response): 75 s on 16 vCPUs (AMD EPYC).", "r²SCAN DFPT Raman tensors and χ⁽²⁾ with their ground state (12 atoms, 60 k-points, 486-point k-mesh for the density and further k-points of its own for the field's response): 15 min on 16 vCPUs (Intel Xeon).", "Together these used 4.2 vCPU-hours."]}}